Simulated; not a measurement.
{"formula": "BiCu3S3", "space_group": "P2_12_12_1", "property": "surface energy and band edges", "of": {"face": "(0 0 1)", "termination": "Cu, with S at 0.17 Å beneath it as cut"}, "method": {"name": "r²SCAN on a slab, with HSE06 for the band edges that are marked so", "program": "dft", "known_error": "In our tests on ten faces, ionisation energies were on average 0.4 eV off in HSE06 and 0.8 in r²SCAN, and up to 1.1 and 1.7 too low (MgO), and seven faces' affinities 0.3 and 0.4 eV off on average, and up to 0.9 and 1.2; the surface energy is untested."}, "notes": ["The slab is bare and stoichiometric. A learned potential (PET-OMat) chose its cut and starting positions, from which r²SCAN relaxed it, with its middle held. A reconstruction may have been missed.", "The remaining notes are on the crystal's structure and ground state.", "r²SCAN puts Cu's and Ag's filled d levels too high, so such a compound's gap is typically 0.6 to 1.1 eV too narrow, and can close.", "With spin–orbit coupling a gap in r²SCAN is usually too narrow, so it needn't be nearer the real one than the gap without."], "caution": "Some of these results are doubtful; see the notes after them.", "structure": {"cell": {"a": 6.659, "b": 7.73, "c": 10.46}, "sites": [["Bi", "4a", 0.1232, 0.1961, 0.263], ["Cu", "4a", 0.0256, 0.5599, 0.5417], ["Cu", "4a", 0.0645, 0.1734, 0.5962], ["Cu", "4a", 0.1282, 0.3637, 0.9145], ["S", "4a", 0.0932, 0.8088, 0.4271], ["S", "4a", 0.1019, 0.8271, 0.0585], ["S", "4a", 0.118, 0.5514, 0.7491]], "relaxed_in": "r²SCAN", "starting_structure": "a measured one from the Crystallography Open Database", "slab": {"atoms": 84, "thickness_A": 31.4, "surface_cell": {"a": 6.66, "b": 7.73, "gamma": 90.0}}}, "values": {"surface_energy_J_per_m2": 0.39, "ionisation_energy_eV": 5.21, "electron_affinity_eV": 4.21, "ionisation_energy_hse06_eV": 5.8, "electron_affinity_hse06_eV": 4.09, "gap_at_face_eV": 1.0, "tensile_surface_stress_averaged_over_directions_N_per_m": -0.3, "outer_atoms_move_out_from_slab_middle_A": {"Cu": -1.23}}, "measured": ["Measured on Cu3BiS3 (P212121): ionisation energy 5.18 eV (cleaned surface, slight bismuth oxide remnant, XPS).", "Measured on Cu3BiS3 (wittichenite, P212121): ionisation energy 5.18 eV (after surface cleaning, XPS)."], "ground_state": {"method": "r²SCAN", "program": "dft", "energy_above_hull_meV_per_atom": 12, "magnetic_order": "none"}, "notes_on_the_results": {"notes": ["Relaxing forms new Cu–S bonds of 2.15 Å in place of severed ones.", "It moves Cu atoms by up to 1.8 Å, so the values are of a face that has rearranged, and may no longer end as it was cut.", "The cut breaks 15.5 Cu–S (2.25 to 2.31 Å) bonds per nm², besides 3.9 Cu–Cu (2.73 Å) contacts, for the two new faces together.", "The values leave out spin–orbit coupling, which takes the crystal's gap from 1.00 to 0.62 eV, and can move both band edges.", "The remaining notes are on the crystal's structure and ground state.", "The ground state's band edges weren't searched for again with spin–orbit coupling, so its gap with that may be too wide."]}, "run_times": {"this_property": ["The learned potential PET-OMat, first guess at the structure, which DFT may not use (28 atoms): 27 s on 4 vCPUs (AMD EPYC).", "The learned potential PET-OMat, screening and relaxations of candidate slabs, 3 runs (at most 128 atoms): from 3.4 min (1 face) to 13 min (13 faces) on 16 vCPUs (AMD EPYC), summing to 21 min.", "r²SCAN relaxation in a fixed cell (56 atoms, 12 k-points, cell with vacuum, 8 steps): 6 s on one H100 GPU.", "r²SCAN relaxation in a fixed cell, 4 runs (cell with vacuum): from 2.2 min (84 atoms, 12 k-points, 5 steps) to 3.8 min (84 atoms, 12 k-points, 6 steps) on 16 vCPUs (Intel Xeon), summing to 12 min.", "r²SCAN relaxation in a fixed cell (56 atoms, 8 k-points, cell with vacuum, 9 steps): 3.6 min on 4 vCPUs (AMD EPYC 9R45).", "r²SCAN single point, 2 runs (56 atoms, cell with vacuum): 4 s (15 k-points) and 5 s (20 k-points) on one H100 GPU.", "r²SCAN single point, 2 runs (28 atoms): 64 s (90 k-points) and 1.9 min (80 k-points) on 4 vCPUs (Intel Xeon).", "r²SCAN single point, 8 runs: from 26 s (28 atoms, 75 k-points) to 3.4 min (84 atoms, 15 k-points, cell with vacuum) on 16 vCPUs, summing to 9.7 min.", "r²SCAN single point with band energies, 4 runs: from 24 s (28 atoms, 54 k-points, bands at 1 k-point) to 6.1 min (84 atoms, 20 k-points, bands at 16 k-points, cell with vacuum) on 16 vCPUs (Intel Xeon), summing to 14 min.", "r²SCAN single point with band energies (28 atoms, 36 k-points, bands at 1 k-point): 52 s on 4 vCPUs (Intel Xeon).", "HSE06 single point with band energies (28 atoms, 36 k-points, bands at 4 k-points): 92 s on 32 vCPUs (Intel Xeon).", "HSE06 single point, 3 runs (56 atoms, cell with vacuum): from 5.1 min (9 k-points) to 9.5 min (6 k-points) on 16 vCPUs (Intel Xeon), summing to 22 min.", "Together these used 22 vCPU-hours and 15 s of an H100.", "These runs were for 3 cuts of its faces together."]}}